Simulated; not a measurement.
{"formula": "Y3Pd", "space_group": "Pnma", "property": "Raman spectrum", "method": {"name": "harmonic modes at Γ, from force constants by displacements in r²SCAN", "program": "The DFT code, with our own scripts for the modes and their symmetries", "known_error": "In our tests on 8 metals, half of 23 measured Raman lines were met within 2.1%, but three were 13 to 15% off."}, "notes": ["The lines' areas aren't calculated.", "Scattering by magnons is left out.", "The k-points can move a metal's low modes far: in our tests a denser mesh raised one by half in one metal, and made a large imaginary one real in another."], "caution": "Some of these results are doubtful; see the notes after them.", "values": {"lines_allowed_by_symmetry": 24, "strongest_line_cm-1": null, "strongest_line_percent_of_area": null, "strongest_line_efficiency_1e-9_per_cm_per_sr": null, "total_efficiency_1e-9_per_cm_per_sr": null, "lines": [{"frequency_cm-1": 53, "symmetry": "B1g", "kinetic_energy_and_motion": "Y 60%, Pd 40%"}, {"frequency_cm-1": 64, "symmetry": "Ag", "kinetic_energy_and_motion": "Y 78%, Pd 22%"}, {"frequency_cm-1": 65, "symmetry": "B2g", "kinetic_energy_and_motion": "Pd 69%, Y 31%"}, {"frequency_cm-1": 68, "symmetry": "B3g", "kinetic_energy_and_motion": "Pd 84%, Y 16%"}, {"frequency_cm-1": 77, "symmetry": "Ag", "kinetic_energy_and_motion": "Pd 52%, Y 48%"}, {"frequency_cm-1": 79, "symmetry": "B1g", "kinetic_energy_and_motion": "Y 85%"}, {"frequency_cm-1": 82, "symmetry": "B3g", "kinetic_energy_and_motion": "Y 93%"}, {"frequency_cm-1": 92, "symmetry": "Ag", "kinetic_energy_and_motion": "Y 64%, Pd 36%"}, {"frequency_cm-1": 94, "symmetry": "B2g", "kinetic_energy_and_motion": "Y 93%"}, {"frequency_cm-1": 97, "symmetry": "Ag", "kinetic_energy_and_motion": "Y 69%, Pd 31%"}, {"frequency_cm-1": 103, "symmetry": "B2g", "kinetic_energy_and_motion": "Pd 55%, Y 45%"}, {"frequency_cm-1": 104, "symmetry": "B1g", "kinetic_energy_and_motion": "Y 79%, Pd 21%"}, {"frequency_cm-1": 108, "symmetry": "Ag", "kinetic_energy_and_motion": "Y 90%"}, {"frequency_cm-1": 111, "symmetry": "B3g", "kinetic_energy_and_motion": "Y 96%"}, {"frequency_cm-1": 126, "symmetry": "B1g", "kinetic_energy_and_motion": "Y 99%"}, {"frequency_cm-1": 127, "symmetry": "B2g", "kinetic_energy_and_motion": "Y 98%"}, {"frequency_cm-1": 136, "symmetry": "B2g", "kinetic_energy_and_motion": "Y 62%, Pd 38%"}, {"frequency_cm-1": 138, "symmetry": "B1g", "kinetic_energy_and_motion": "Y 77%, Pd 23%"}, {"frequency_cm-1": 145, "symmetry": "Ag", "kinetic_energy_and_motion": "Y 84%, Pd 16%"}, {"frequency_cm-1": 146, "symmetry": "B3g", "kinetic_energy_and_motion": "Y 100%"}, {"frequency_cm-1": 154, "symmetry": "B3g", "kinetic_energy_and_motion": "Y 94%"}, {"frequency_cm-1": 162, "symmetry": "B2g", "kinetic_energy_and_motion": "Y 97%"}, {"frequency_cm-1": 162, "symmetry": "Ag", "kinetic_energy_and_motion": "Y 67%, Pd 33%"}, {"frequency_cm-1": 163, "symmetry": "B2g", "kinetic_energy_and_motion": "Y 75%, Pd 25%"}], "optical_modes_by_where_symmetry_allows_them": {"Raman": "7Ag + 5B1g + 7B2g + 5B3g", "infrared": "6B1u + 4B2u + 6B3u", "neither Raman nor infrared": "5Au"}}, "structure": {"cell": {"a": 7.077, "b": 9.902, "c": 6.452}, "sites": [["Y", "4c", 0.0308, 0.25, 0.1393], ["Y", "8d", 0.1752, 0.0633, 0.6766], ["Pd", "4c", 0.3849, 0.25, 0.941]], "relaxed_in": "r²SCAN", "starting_structure": "a calculated one from the Materials Project"}, "ground_state": {"method": "r²SCAN", "program": "dft", "energy_above_hull_meV_per_atom": 0, "magnetic_order": "ferromagnetic"}, "notes_on_the_results": {"notes": ["In r²SCAN the crystal has no gap, so any laser would be in resonance.", "A separate calculation of its harmonic spectrum, by frozen waves, found no imaginary mode at its own wavevectors.", "The remaining notes are on the crystal's structure and ground state.", "DFT often gives a metal weak moments that the real one lacks, so this one's may not be real."]}, "run_times": {"this_property": ["r²SCAN finite-difference Γ-point phonons with their ground state (16 atoms, 192 k-points, spin-polarised): 44 min on 16 vCPUs (Intel Xeon)."]}}